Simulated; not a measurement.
{"material": "amorphous SiO₂/largely crystalline HfO₂ with an oxide layer of 75% Sc and 25% Ba", "family": "dipole layers between amorphous silica and largely crystalline hafnia", "design": {"dopant": "Ba", "codopant": "Sc", "share": 75}, "added_cations_1e14_per_cm2": {"Ba": 1.81, "Sc": 5.44}, "method": "Learned potentials made this structure. NEP89 quenched the two films, and PET-MAD relaxed them, and then, with every mass set to 25 u, melted the middle of the stack at 5000 K, held it at 3200 K for 4.5 ps, cooled it to 1400 K in 9 ps and then to 100 K, and relaxed it. r²SCAN at 500 eV (PAW, Γ point, dipole correction) then relaxed it for up to 12 steps, towards 0.12 eV/Å. Atoms tagged 0 stayed where the potentials put them, and those tagged 2 moved as one body. The undoped stacks' and crystalline oxides' values were calculated beforehand in the DFT code, with the same PAW files. A threshold shift is the vacuum step of a blank, which is the same stack with a layer of HfO₂, less this stack's.", "check_against_measurements": "This method missed its check: for six elements, differences between mean shifts were 0.32 V off, where 0.25 was allowed and predicting no change gives 0.44. That supports a large change's direction, and not its size. The other quantities are unchecked. No measured shift was compared for Ba. Measured with Sc alone, in other stacks: −0.05 V for a whole film of its oxide, with fixed charge taken out (Adachi et al., ECS Transactions 11(4), 157, 2007).", "limits": "There is no silicon channel, gate metal or fixed charge, and the layer was put at the interface by hand. The potentials have no explicit long-range electrostatics. PET-MAD's energies favour large dipoles more than r²SCAN's do, so it probably exaggerates differences between layers. The slab's free faces can set its gap. The melt's height is fixed by an assumed volume for each oxide, which the added thickness mostly repeats.", "note": "This is one small glass. Its step scatters from glass to glass by 0.6 to 1.2 V, depending on the layer, so only the mean of many is a prediction. A state's shares are as the DFT code divides it among the atoms, and another division would give other shares.", "zero_of_the_shifts": "The blank only adds HfO₂ to HfO₂, which should shift nothing, yet its vacuum step lies 0.26 ± 0.05 V from that of the stack with no layer, for an unknown cause. So the zero of these shifts is unsure by about that much, and those from the blank were mostly more negative than the measured ones.", "threshold_shift_of_all_cells_V": {"mean": -0.555, "standard_error": 0.081, "cells": 128, "mean_from_the_stack_with_no_layer": -0.291}, "r2SCAN": {"vacuum_step_hafnia_less_silica_eV": -0.762, "slab_gap_eV": 4.132, "highest_filled_state_shares": {"O": 0.94, "Si": 0.02, "Hf": 0.01, "Sc": 0.01, "Ba": 0.02}, "lowest_empty_state_shares": {"O": 0.36, "Si": 0.01, "Hf": 0.19, "Sc": 0.42, "Ba": 0.01}, "threshold_shift_V": -0.62, "largest_force_left_eV_per_angstrom": 0.052, "dopants": {"Ba": {"effective_coordination_number": 5.21, "oxygen_bond_angstrom": 2.69, "share_of_its_oxygens_on_Si": 0.4, "share_of_its_oxygens_on_Hf": 0.7}, "Sc": {"effective_coordination_number": 4.84, "oxygen_bond_angstrom": 2.064, "share_of_its_oxygens_on_Si": 0.28, "share_of_its_oxygens_on_Hf": 0.76}}, "Si_O_Si_bridges": 43, "oxygens_on_one_Si": 10, "O_O_bonds": 0}, "structure_from_the_learned_potentials": {"cell_angstrom": [10.5, 10.5, 29.0], "elements": "O O O O O O O O Si O Si O O O Si O Si O O Si O Si O O Si Si Si O O O Si O O O Si O Si O O O Si O O O O O O O O Si Si Si Si O Si O O O O Si O O Si O Si O Si O O O Si Si Hf O O Hf Hf O O O O Hf O O O O O Hf O Hf O O O O Hf O O Hf O Hf O Hf O O O O O O Hf O O O O Hf Hf Hf O Hf O O Hf O O O Hf O Hf O O O Hf Hf O O Hf O Hf O O O Hf O Hf O O Sc Ba O O O O O Sc O Sc O O O O Sc Sc Ba Sc", "tags": "0010101011011011001010000001111001010101011010001010001011110011101010112121222212122121111211212112121222112222121121221121221221221121111212111111111111111111111", "positions_angstrom": [[5.346, 7.885, 5.701], [6.791, 5.822, 6.101], [8.485, 9.926, 10.466], [0.037, 2.566, 6.916], [7.776, 7.602, 11.929], [3.437, 4.273, 8.335], [9.019, 5.386, 12.296], [1.665, 0.792, 5.948], [3.5, 9.159, 16.33], [6.072, 0.504, 10.235], [1.586, 2.216, 6.711], [7.44, 5.335, 10.22], [4.003, 9.957, 17.718], [2.336, 8.826, 7.447], [7.186, 10.124, 9.489], [1.768, 3.104, 10.328], [7.77, 0.373, 6.549], [4.191, 5.452, 6.077], [8.046, 1.529, 12.332], [1.474, 7.513, 7.923], [5.418, 1.879, 12.334], [8.383, 5.905, 6.371], [7.542, 0.557, 8.145], [5.347, 9.317, 7.897], [9.937, 8.491, 6.16], [5.214, 8.133, 9.012], [2.143, 9.734, 6.086], [0.329, 3.745, 12.42], [4.698, 8.238, 12.884], [4.204, 8.153, 10.226], [3.824, 8.826, 11.693], [5.153, 6.782, 8.096], [8.458, 3.424, 8.236], [2.525, 2.391, 12.844], [2.932, 2.97, 9.15], [3.839, 10.448, 11.448], [5.375, 6.476, 6.499], [10.215, 8.074, 11.015], [8.534, 5.994, 7.996], [2.963, 10.164, 15.251], [9.028, 3.075, 6.738], [6.441, 10.334, 13.742], [9.939, 4.738, 9.943], [8.937, 9.77, 6.25], [1.094, 6.022, 11.668], [9.098, 7.178, 5.624], [3.725, 9.862, 5.645], [1.899, 6.135, 7.144], [2.248, 8.387, 11.857], [8.52, 4.809, 9.106], [8.885, 8.786, 11.552], [2.922, 4.879, 6.905], [5.168, 9.394, 6.268], [10.449, 7.977, 7.615], [9.483, 0.921, 12.783], [0.84, 8.941, 5.382], [6.731, 8.526, 9.538], [0.233, 1.308, 11.819], [9.648, 1.286, 14.366], [1.352, 2.537, 11.83], [6.382, 10.398, 5.835], [2.355, 1.893, 8.097], [1.218, 7.502, 11.009], [4.158, 2.259, 9.971], [6.677, 1.323, 13.235], [8.192, 1.866, 6.041], [4.811, 1.172, 10.986], [2.261, 3.598, 6.113], [1.682, 7.287, 9.485], [8.988, 4.465, 5.886], [10.36, 4.998, 11.48], [7.573, 5.931, 11.753], [3.996, 2.554, 23.193], [1.572, 0.864, 20.007], [2.707, 4.307, 23.563], [8.633, 6.85, 16.01], [1.33, 4.306, 22.093], [0.208, 9.556, 21.797], [7.988, 6.049, 21.603], [7.982, 9.551, 21.602], [8.418, 4.078, 15.462], [3.992, 9.554, 23.194], [9.413, 4.372, 19.626], [5.461, 6.055, 21.796], [5.146, 7.804, 23.614], [0.959, 4.168, 16.017], [2.734, 9.554, 21.611], [6.63, 4.526, 14.554], [4.136, 4.257, 19.664], [0.473, 4.282, 18.121], [9.544, 2.728, 17.777], [7.952, 7.802, 23.555], [6.807, 0.905, 19.991], [6.909, 6.458, 14.93], [1.329, 7.807, 22.095], [1.207, 9.689, 18.206], [2.701, 0.804, 23.565], [2.845, 9.574, 19.518], [1.643, 7.767, 19.924], [3.998, 6.054, 23.191], [9.954, 6.213, 14.696], [6.581, 4.305, 22.088], [4.109, 0.757, 19.863], [10.393, 7.806, 23.618], [5.148, 4.304, 23.616], [2.704, 7.807, 23.567], [5.126, 4.3, 15.764], [1.598, 4.224, 19.926], [9.241, 9.554, 23.186], [2.738, 6.058, 21.61], [0.21, 2.556, 21.797], [5.457, 9.556, 21.798], [6.876, 4.318, 19.693], [9.243, 2.555, 23.187], [5.515, 0.809, 18.426], [0.27, 0.948, 18.278], [5.144, 0.805, 23.618], [2.99, 2.554, 19.518], [7.951, 0.807, 23.551], [10.391, 0.805, 23.615], [0.682, 7.68, 18.001], [6.912, 7.76, 19.954], [7.954, 4.307, 23.564], [6.708, 9.626, 18.065], [6.574, 0.806, 22.086], [7.984, 2.563, 21.603], [8.082, 9.532, 19.531], [0.213, 6.057, 21.802], [10.395, 4.303, 23.617], [1.614, 2.462, 17.996], [1.327, 0.806, 22.093], [9.242, 6.053, 23.189], [7.97, 8.675, 15.293], [1.808, 5.901, 18.013], [6.577, 7.806, 22.085], [2.454, 8.016, 16.815], [3.181, 6.074, 19.5], [6.754, 2.319, 14.536], [9.28, 0.774, 19.586], [2.736, 2.552, 21.611], [8.32, 6.135, 19.372], [5.458, 2.556, 21.798], [8.199, 2.688, 19.44], [9.411, 0.398, 16.795], [4.382, 2.432, 17.889], [10.227, 4.36, 14.561], [3.605, 1.981, 14.971], [4.891, 8.309, 15.972], [9.35, 9.73, 12.858], [4.542, 6.014, 17.909], [9.768, 6.014, 17.718], [10.196, 8.238, 16.358], [8.374, 2.091, 16.155], [9.397, 8.036, 19.211], [9.588, 9.717, 15.224], [4.146, 7.944, 19.535], [6.991, 2.267, 17.735], [6.444, 5.226, 12.643], [7.24, 6.421, 17.693], [5.447, 4.218, 18.047], [5.644, 7.747, 18.111], [3.046, 5.93, 15.576], [6.131, 8.425, 14.323]]}, "structure_after_r2SCAN": {"cell_angstrom": [10.5, 10.5, 29.0], "elements": "O O O O O O O O Si O Si O O O Si O Si O O Si O Si O O Si Si Si O O O Si O O O Si O Si O O O Si O O O O O O O O Si Si Si Si O Si O O O O Si O O Si O Si O Si O O O Si Si Hf O O Hf Hf O O O O Hf O O O O O Hf O Hf O O O O Hf O O Hf O Hf O Hf O O O O O O Hf O O O O Hf Hf Hf O Hf O O Hf O O O Hf O Hf O O O Hf Hf O O Hf O Hf O O O Hf O Hf O O Sc Ba O O O O O Sc O Sc O O O O Sc Sc Ba Sc", "tags": "0010101011011011001010000001111001010101011010001010001011110011101010112121222212122121111211212112121222112222121121221121221221221121111212111111111111111111111", "positions_angstrom": [[5.346, 7.885, 5.701], [6.791, 5.822, 6.101], [8.528, 9.968, 10.376], [0.037, 2.566, 6.916], [7.84, 7.723, 11.884], [3.437, 4.273, 8.335], [9.009, 5.451, 12.208], [1.665, 0.792, 5.948], [3.886, 9.578, 16.005], [6.074, 0.494, 10.225], [1.586, 2.216, 6.711], [7.44, 5.39, 10.172], [4.307, 10.482, 17.346], [2.336, 8.826, 7.447], [7.182, 10.124, 9.47], [1.785, 3.213, 10.282], [7.77, 0.373, 6.549], [4.191, 5.452, 6.077], [8.168, 1.723, 12.133], [1.474, 7.513, 7.923], [5.5, 2.002, 12.245], [8.383, 5.905, 6.371], [7.542, 0.557, 8.145], [5.347, 9.317, 7.897], [9.937, 8.491, 6.16], [5.214, 8.133, 9.012], [2.143, 9.734, 6.086], [0.314, 3.788, 12.326], [4.772, 8.277, 12.87], [4.222, 8.19, 10.234], [3.866, 8.877, 11.706], [5.153, 6.782, 8.096], [8.458, 3.424, 8.236], [2.561, 2.541, 12.802], [2.932, 2.97, 9.15], [3.867, 10.492, 11.465], [5.375, 6.476, 6.499], [10.278, 8.141, 10.971], [8.534, 5.994, 7.996], [3.397, 10.515, 14.851], [9.028, 3.075, 6.738], [6.71, 10.473, 13.493], [9.961, 4.771, 9.879], [8.937, 9.77, 6.25], [1.102, 6.05, 11.623], [9.098, 7.178, 5.624], [3.725, 9.862, 5.645], [1.899, 6.135, 7.144], [2.296, 8.4, 11.875], [8.52, 4.809, 9.106], [8.966, 8.888, 11.49], [2.922, 4.879, 6.905], [5.168, 9.394, 6.268], [10.449, 7.977, 7.615], [9.574, 1.073, 12.602], [0.84, 8.941, 5.382], [6.74, 8.521, 9.526], [0.345, 1.369, 11.647], [9.798, 1.486, 14.165], [1.408, 2.625, 11.769], [6.382, 10.398, 5.835], [2.355, 1.893, 8.097], [1.266, 7.54, 11.0], [4.151, 2.25, 9.954], [6.817, 1.501, 13.081], [8.192, 1.866, 6.041], [4.84, 1.204, 10.982], [2.261, 3.598, 6.113], [1.726, 7.31, 9.479], [8.988, 4.465, 5.886], [10.358, 5.05, 11.406], [7.586, 6.06, 11.665], [4.39, 2.98, 22.841], [1.951, 1.285, 19.656], [3.102, 4.733, 23.211], [8.961, 7.088, 15.721], [1.725, 4.732, 21.742], [0.603, 9.982, 21.445], [8.383, 6.475, 21.251], [8.377, 9.977, 21.25], [8.72, 4.325, 15.226], [4.387, 9.98, 22.842], [9.799, 4.757, 19.298], [5.856, 6.481, 21.444], [5.541, 8.23, 23.262], [1.384, 4.507, 15.703], [3.129, 9.98, 21.259], [6.882, 4.713, 14.355], [4.496, 4.705, 19.353], [0.859, 4.668, 17.795], [9.932, 3.086, 17.442], [8.347, 8.229, 23.203], [7.192, 1.314, 19.65], [7.248, 6.654, 14.641], [1.724, 8.233, 21.743], [1.538, 10.096, 17.862], [3.096, 1.23, 23.213], [3.211, 9.994, 19.156], [2.027, 8.183, 19.565], [4.393, 6.48, 22.839], [10.236, 6.467, 14.365], [6.976, 4.732, 21.736], [4.485, 1.165, 19.552], [10.788, 8.233, 23.266], [5.543, 4.731, 23.264], [3.099, 8.233, 23.215], [5.404, 4.625, 15.562], [1.967, 4.619, 19.569], [9.636, 9.98, 22.834], [3.133, 6.484, 21.258], [0.605, 2.983, 21.445], [5.852, 9.983, 21.446], [7.259, 4.732, 19.411], [9.638, 2.982, 22.835], [5.872, 1.225, 18.114], [0.622, 1.347, 18.005], [5.539, 1.232, 23.266], [3.375, 2.975, 19.184], [8.346, 1.233, 23.199], [10.786, 1.231, 23.263], [1.043, 8.083, 17.637], [7.313, 8.179, 19.598], [8.349, 4.734, 23.212], [7.03, 10.043, 17.743], [6.969, 1.232, 21.734], [8.379, 2.989, 21.251], [8.46, 9.966, 19.161], [0.608, 6.483, 21.45], [10.79, 4.73, 23.265], [2.013, 2.83, 17.634], [1.722, 1.232, 21.741], [9.637, 6.479, 22.837], [8.186, 8.895, 15.191], [2.165, 6.303, 17.66], [6.972, 8.232, 21.733], [2.842, 8.45, 16.534], [3.544, 6.525, 19.144], [6.978, 2.505, 14.368], [9.669, 1.208, 19.342], [3.131, 2.978, 21.259], [8.704, 6.524, 19.06], [5.853, 2.983, 21.446], [8.58, 3.093, 19.128], [9.643, 0.657, 16.657], [4.758, 2.868, 17.613], [10.528, 4.622, 14.352], [3.518, 2.466, 15.093], [5.264, 8.671, 15.758], [9.443, 9.886, 12.738], [4.897, 6.44, 17.584], [10.132, 6.371, 17.399], [10.591, 8.502, 15.942], [8.661, 2.367, 15.919], [9.757, 8.452, 18.812], [9.76, 9.995, 15.051], [4.531, 8.4, 19.164], [7.342, 2.686, 17.456], [6.409, 5.396, 12.514], [7.576, 6.689, 17.403], [5.824, 4.664, 17.781], [6.049, 8.126, 17.788], [3.426, 6.395, 15.21], [6.429, 8.593, 14.089]]}, "run_times": ["melt and quench of 2 cells with the learned potential PET-MAD, 64 runs (163 atoms): 2,089 to 5,390 s each on 4 vCPUs (AMD EPYC, Intel Xeon).", "r²SCAN relaxation, 128 runs (163 atoms): 116 to 1,160 s each on 16 vCPUs (AMD EPYC, Intel Xeon).", "HSE06 single point, 4 runs (163 atoms): 442 to 1,558 s each on 16 vCPUs (AMD EPYC, Intel Xeon)."]}